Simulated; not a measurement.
{"property": "formation energy and charge levels of a defect in a 2D semiconductor or insulator", "host": "monolayer SnS (puckered)", "formula": "SnS", "defect": "Zn on a site of Sn", "symbol": "Zn_Sn", "series": ["Atoms on a site of Sn, in monolayer SnS, with what is put in changing", "Monolayers with Zn on the site of a cation, with the host changing"], "method": "Plane-wave PAW DFT in our DFT code, on a free-standing monolayer that repeats only in its plane, with no symmetry and no vibrations. r²SCAN+rVV10 made 85 rough relaxations in a cell of 48 sites at one k-point, from different sites, remade bonds, random moves and net spins, and from the lowest neutral shapes among 120 relaxations in the learned potential PET-MAD and in another. r²SCAN+rVV10 relaxed the lowest few at each charge in the main cell of 100 sites at Γ, and HSE06, which has no dispersion here, relaxed the lowest few of those, and each charge's shape at the next. r²SCAN+rVV10 also tried HSE06's lowest. rev-vdW-DF2 relaxed only r²SCAN+rVV10's lowest, or failing that HSE06's. Each of these three functionals has its own lattice, which is held. Forces were brought under 0.025 eV/Å. The charges from −2 to +2 were tried. The screened hybrid is a single point on HSE06's structure. It is r²SCAN with a share of exact exchange that follows the sheet's calculated screening, from 10% at short range to 100% at long range. Spin–orbit coupling is only in the values that name it, which are single points with any moment along the normal. Each listed charge's lowest state in the main cell was tested by our DFT code's search for lower electronic states. A charged cell is corrected to a lone defect by our own form of the dielectric-slab correction (after Komsa and others, Phys. Rev. X 4, 031044), with r²SCAN+rVV10's static polarisabilities and the far atoms' potentials.", "lab_check_and_known_error": "This kind missed its lab check for levels, sites and ionisation energies, and passed it for the type of doping. The levels were measured by tunnelling in Mo and W dichalcogenides on substrates, while these sheets are free, and are themselves uncertain by 0.1 to 0.35 eV. With spin–orbit shifts added, HSE06's one-electron levels missed 21 measured depths by 0.30 eV on average (14% of the gap, against a mark of 10%), mostly by being shallower, and ordered 87% of clearly different pairs rightly. Its charge transition levels missed 12 by 0.29 eV (15%), the screened hybrid's by 0.27 (14%), and both ordered only 55% rightly. HSE06 had the measured type of doping in 24 of 26 cases, and the site, shape or spin in 10 of 14, some of them measured on thicker crystals, and two hosts' ionisation energies missed by 3% on average. Before doubtful measurements were set aside those were 25 of 29, 10 of 15 and, for three hosts, 6%. No formation energy was checked against a measurement. In r²SCAN+rVV10, and mostly in Mo and W dichalcogenides, a cell about twice as large moved formation energies and levels by 0.02 eV on average (under 1% of the mean energy or gap), though a shallow carrier's can move by 0.2. In that functional VASP repeated 49 formation energies to 0.02 eV on average (0.7% of their mean size), and 99 levels to under 0.01 eV (0.3% of the gap). In 59 cases from across this kind, a search with three times the starts found an HSE06 state that was over 0.1 eV lower (4% of a typical gap) at 10 of 195 charges, by up to 0.85 eV, though at none in a Mo or W dichalcogenide.", "definitions": "A defect counts as named while its guests stay near their sites and no other atom leaves its own by most of a bond. Other defects of the same atoms, such as swaps, weren't searched in full. Charge transition levels are thermodynamic, between the lowest shapes and spins found at each charge, and include the weakly screened energy of charging a sheet in vacuum. Of the band gaps, only the screened hybrid's and G₀W₀'s have that energy too, so a level just beyond another method's edge (a negative depth) can be inside a free sheet's gap. The screened hybrid's depths can be a few tenths of an eV too large, as its gap is mostly wider than G₀W₀'s and lacks spin–orbit coupling. A substrate or a dielectric would narrow the gap, and make donors and acceptors shallower. A carrier spreads over the cell if its mean weight on the outer half of the atoms is over 60% of that on all. A charge that is only such a carrier isn't counted, and a method that doesn't hold a charge has no value for its levels. A defect that is positive at mid-gap acts as a donor, and one that is negative as an acceptor, while a neutral one may still be a deep trap. There two charges are given where a level lies within 0.1 eV, and a neutral defect's spread carrier counts as given up. The screening length is 2π times the in-plane polarisability. One-electron levels are Kohn–Sham eigenvalues above that method's valence band, aligned by the far atoms with no charge correction. They're among the ten bands on either side of the last filled one, less those that spread over the cell. Without spin or spin–orbit coupling each holds two electrons. HSE06's solid reservoirs have r²SCAN+rVV10's cells, which are scaled to its own minimum unless they hold layers, chains or molecules. In a limit that is rich in one of the host's elements, the monolayer sets the other's, and no further compound is considered. A method in which the monolayer is unstable against its elements has no such limits. Heights count from the bent sheet, and nearest atoms are in Å from the defect's middle, with z along the normal. Moments are Hirshfeld's. A small v is a vacancy.", "notes": ["Zn_Sn(+2) fits the model of its charge poorly, so its correction is less sure.", "Zn_Sn(+1) is counted, in r²SCAN+rVV10 and the runs that start from it, with another shape. There: One Zn lies 0.78 Å inwards and 0.23 Å sideways from a site of Sn, with 4 S at 2.38 (×3) and 2.42 Å. Of the host's atoms, these have drawn together: S–Sn from 3.31 to 2.80 Å. Of the host's atoms, these have drawn apart: S–Sn from 2.67 to 3.79 Å.", "In HSE06 the charge +2 is stable over less than 0.15 eV, which is within the method's error.", "In the screened hybrid the charge -1 is stable over less than 0.15 eV, which is within the method's error.", "In the screened hybrid the charge -2 is stable over less than 0.15 eV, which is within the method's error."], "host_values": {"lattice_constants_Å": {"HSE06": [3.965, 4.439], "r²SCAN+rVV10": [3.959, 4.353], "rev-vdW-DF2": [4.053, 4.243]}, "bonds_in_HSE06_Å": {"Sn–S": [2.57, 2.66]}, "band_gap_eV": {"HSE06": 2.23, "screened hybrid": 3.08, "r²SCAN+rVV10": 1.87, "rev-vdW-DF2": 1.51, "r²SCAN+rVV10 with spin–orbit coupling": 1.79, "G₀W₀ from r²SCAN, on HSE06's structure": 3.07}, "valence_band_from_the_vacuum_eV": {"HSE06": -5.21, "screened hybrid": -5.67, "r²SCAN+rVV10": -4.95, "rev-vdW-DF2": -4.79, "r²SCAN+rVV10 with spin–orbit coupling": -4.96}, "static_screening_length_in_r²SCAN+rVV10_Å": 79.6, "carriers_trapped_by_the_perfect_sheet": {"about": "In the same cells and methods, the sheet with no defect was searched for a pair of holes or of electrons that traps itself, from joined atoms and broken bonds, and in HSE06 for a single carrier, from a few distortions. A positive depth means that they are lower trapped than in the band, and a negative one that the state is metastable. No barrier to trapping was calculated, and none of this was checked against a measurement.", "states": [{"carriers": "an electron", "structure_in_HSE06": "Of the host's atoms, these have drawn together: S–Sn from 3.37 to 2.67 Å. Of the host's atoms, these have drawn apart: S–Sn from 2.66 to 3.12 Å, S–Sn from 2.66 to 3.15 Å and S–Sn from 2.66 to 3.26 Å. The sheet bends by 0.3 Å across the cell. The largest moment is 0.31 μB, on Sn.", "transition": "(0/-1)", "below_the_conduction_band_eV": {"HSE06": -0.44, "screened hybrid": -0.01}}, {"carriers": "two electrons", "structure_in_HSE06": "Of the host's atoms, these have drawn together: S–Sn from 3.37 to 2.61 Å, S–Sn from 3.37 to 2.69 Å, S–Sn from 3.37 to 2.75 Å and Sn–Sn from 4.16 to 3.01 Å. Of the host's atoms, these have drawn apart: S–Sn from 2.66 to 3.18 Å, S–Sn from 2.66 to 3.24 Å and S–Sn from 2.66 to 3.52 Å. The sheet bends by 0.4 Å across the cell.", "transition": "(0/-2)", "below_the_conduction_band_eV": {"HSE06": -0.16, "screened hybrid": 0.28, "r²SCAN+rVV10": -0.3}}, {"carriers": "a hole", "structure_in_HSE06": "No bond is made or broken. The sheet bends by 0.2 Å across the cell. The largest moment is 0.32 μB, on Sn.", "transition": "(+1/0)", "above_the_valence_band_eV": {"HSE06": -0.15, "screened hybrid": 0.23}}, {"carriers": "two holes", "structure_in_HSE06": "Of the host's atoms, these have drawn together: S–Sn from 3.37 to 2.60 Å (×2). Of the host's atoms, these have drawn apart: S–Sn from 2.66 to 3.47 Å (×2). The sheet bends by 0.5 Å across the cell.", "transition": "(+2/0)", "above_the_valence_band_eV": {"HSE06": -0.08, "screened hybrid": 0.26, "r²SCAN+rVV10": -0.36}}]}, "formation_energy_eV_per_formula_unit": {"HSE06": -0.82, "r²SCAN+rVV10": -0.77, "rev-vdW-DF2": -0.83}}, "formation_energy_when_neutral_eV": {"from hcp Zn and α-Sn": {"HSE06": -0.37, "r²SCAN+rVV10": -0.19, "rev-vdW-DF2": 0.04}, "on the two limits": "They are lower bounds, since a guest's own compounds with the host's elements may form first, which can raise them by several eV.", "Sn-rich, with Zn from hcp Zn": {"HSE06": -0.37, "r²SCAN+rVV10": -0.19, "rev-vdW-DF2": 0.04}, "S-rich, with Zn from hcp Zn": {"HSE06": -1.19, "r²SCAN+rVV10": -0.95, "rev-vdW-DF2": -0.79}}, "charge_with_the_Fermi_level_at_mid_gap": {"HSE06": "0", "screened hybrid": "0", "r²SCAN+rVV10": "0", "rev-vdW-DF2": "0"}, "charges_stable_within_the_gap": {"HSE06": [2, 0], "screened hybrid": [2, 0, -1, -2]}, "charge_transition_levels": [{"transition": "(+2/+1)", "caution": "Some of these results are doubtful; see the notes after them.", "from_the_vacuum_eV": {"HSE06": -4.92, "screened hybrid": -5.04, "r²SCAN+rVV10": -5.06, "r²SCAN+rVV10 with spin–orbit coupling": -5.06}, "above_the_valence_band_eV": {"HSE06": 0.29, "screened hybrid": 0.64, "r²SCAN+rVV10": -0.11, "r²SCAN+rVV10 with spin–orbit coupling": -0.1}, "below_the_conduction_band_eV": {"HSE06": 1.94, "screened hybrid": 2.45, "r²SCAN+rVV10": 1.98, "r²SCAN+rVV10 with spin–orbit coupling": 1.89}, "notes_on_the_results": {"caution": ["The defect overlaps its images, so this value depends on the cell's size. In r²SCAN+rVV10 it moves by +0.15 eV from Γ to the zone's boundary. At the charge +1, r²SCAN+rVV10 has another shape or spin than HSE06, and rev-vdW-DF2 starts from that. At the charge +1 the carrier is lower when spread over the cell in r²SCAN+rVV10, where a higher state that holds it is counted. In HSE06 the charge +1 is never the lowest (negative U)."]}}, {"transition": "(+1/0)", "caution": "Some of these results are doubtful; see the notes after them.", "from_the_vacuum_eV": {"HSE06": -5.3, "screened hybrid": -5.39, "r²SCAN+rVV10": -5.24, "r²SCAN+rVV10 with spin–orbit coupling": -5.25}, "above_the_valence_band_eV": {"HSE06": -0.09, "screened hybrid": 0.28, "r²SCAN+rVV10": -0.29, "r²SCAN+rVV10 with spin–orbit coupling": -0.29}, "below_the_conduction_band_eV": {"HSE06": 2.32, "screened hybrid": 2.8, "r²SCAN+rVV10": 2.16, "r²SCAN+rVV10 with spin–orbit coupling": 2.08}, "notes_on_the_results": {"caution": ["The defect overlaps its images, so this value depends on the cell's size. In r²SCAN+rVV10 it moves by -0.15 eV from Γ to the zone's boundary. In HSE06 and the screened hybrid the perfect sheet's own level for trapped holes is deeper than this one or within 0.2 eV of it, so in this step the defect holds them little better, if at all. At the charge +1, r²SCAN+rVV10 has another shape or spin than HSE06, and rev-vdW-DF2 starts from that. At the charge +1 the carrier is lower when spread over the cell in r²SCAN+rVV10, where a higher state that holds it is counted. In HSE06 the charge +1 is never the lowest (negative U)."]}}, {"transition": "(0/-1)", "caution": "Some of these results are doubtful; see the notes after them.", "from_the_vacuum_eV": {"HSE06": -2.96, "screened hybrid": -3.04, "r²SCAN+rVV10": -3.03, "rev-vdW-DF2": -3.02, "r²SCAN+rVV10 with spin–orbit coupling": -3.05}, "above_the_valence_band_eV": {"HSE06": 2.25, "screened hybrid": 2.63, "r²SCAN+rVV10": 1.92, "rev-vdW-DF2": 1.77, "r²SCAN+rVV10 with spin–orbit coupling": 1.91}, "below_the_conduction_band_eV": {"HSE06": -0.02, "screened hybrid": 0.45, "r²SCAN+rVV10": -0.05, "rev-vdW-DF2": -0.26, "r²SCAN+rVV10 with spin–orbit coupling": -0.12}, "notes_on_the_results": {"caution": ["In HSE06 and the screened hybrid the perfect sheet's own level for trapped electrons is deeper than this one or within 0.2 eV of it, so in this step the defect holds them little better, if at all. In HSE06 the charge -1 is never the lowest (negative U)."]}}, {"transition": "(-1/-2)", "caution": "Some of these results are doubtful; see the notes after them.", "from_the_vacuum_eV": {"HSE06": -2.99, "screened hybrid": -3.04, "r²SCAN+rVV10": -2.95, "rev-vdW-DF2": -2.99, "r²SCAN+rVV10 with spin–orbit coupling": -2.98}, "above_the_valence_band_eV": {"HSE06": 2.22, "screened hybrid": 2.63, "r²SCAN+rVV10": 2.0, "rev-vdW-DF2": 1.8, "r²SCAN+rVV10 with spin–orbit coupling": 1.98}, "below_the_conduction_band_eV": {"HSE06": 0.01, "screened hybrid": 0.45, "r²SCAN+rVV10": -0.13, "rev-vdW-DF2": -0.29, "r²SCAN+rVV10 with spin–orbit coupling": -0.2}, "notes_on_the_results": {"caution": ["In HSE06 and the screened hybrid the perfect sheet's own level for trapped electrons is deeper than this one or within 0.2 eV of it, so in this step the defect holds them little better, if at all. In HSE06 the charge -1 is never the lowest (negative U)."]}}, {"transition": "(+2/0)", "from_the_vacuum_eV": {"HSE06": -5.11, "screened hybrid": -5.21, "r²SCAN+rVV10": -5.15, "rev-vdW-DF2": -5.09, "r²SCAN+rVV10 with spin–orbit coupling": -5.16}, "above_the_valence_band_eV": {"HSE06": 0.1, "screened hybrid": 0.46, "r²SCAN+rVV10": -0.2, "rev-vdW-DF2": -0.3, "r²SCAN+rVV10 with spin–orbit coupling": -0.2}, "below_the_conduction_band_eV": {"HSE06": 2.13, "screened hybrid": 2.62, "r²SCAN+rVV10": 2.07, "rev-vdW-DF2": 1.8, "r²SCAN+rVV10 with spin–orbit coupling": 1.98}, "notes_on_the_results": {"caution": ["In HSE06 the perfect sheet's own level for trapped holes is deeper than this one or within 0.2 eV of it, so in this step the defect holds them little better, if at all."]}}, {"transition": "(0/-2)", "from_the_vacuum_eV": {"HSE06": -2.98, "screened hybrid": -3.04, "r²SCAN+rVV10": -2.99, "rev-vdW-DF2": -3.01, "r²SCAN+rVV10 with spin–orbit coupling": -3.02}, "above_the_valence_band_eV": {"HSE06": 2.23, "screened hybrid": 2.63, "r²SCAN+rVV10": 1.96, "rev-vdW-DF2": 1.78, "r²SCAN+rVV10 with spin–orbit coupling": 1.95}, "below_the_conduction_band_eV": {"HSE06": 0.0, "screened hybrid": 0.45, "r²SCAN+rVV10": -0.09, "rev-vdW-DF2": -0.28, "r²SCAN+rVV10 with spin–orbit coupling": -0.16}, "notes_on_the_results": {"caution": ["In HSE06 and the screened hybrid the perfect sheet's own level for trapped electrons is deeper than this one or within 0.2 eV of it, so in this step the defect holds them little better, if at all."]}}], "agreement_of_the_methods": "HSE06, r²SCAN+rVV10 and rev-vdW-DF2 disagree on the sign of the formation energy from the elements, and span 0.41 eV, or 111% of the largest. HSE06, screened hybrid, r²SCAN+rVV10 and rev-vdW-DF2 agree on its charge at mid-gap. From the vacuum, the 3 functionals' (+2/+1) levels span 0.14 eV, or 6% of HSE06's gap. From the vacuum, the 3 functionals' (+1/0) levels span 0.15 eV, or 7% of HSE06's gap. From the vacuum, the 4 functionals' (0/-1) levels span 0.08 eV, or 4% of HSE06's gap. From the vacuum, the 4 functionals' (-1/-2) levels span 0.09 eV, or 4% of HSE06's gap. From the vacuum, the 4 functionals' (+2/0) levels span 0.12 eV, or 5% of HSE06's gap. From the vacuum, the 4 functionals' (0/-2) levels span 0.06 eV, or 3% of HSE06's gap.", "states": [{"charge": 2, "method": "HSE06", "net_spin_μB": 0, "structure": "One S lies 0.71 Å outwards and 0.93 Å sideways from a site of S, with 2 Sn at 2.42 and 2.77 Å and 1 Zn at 2.48 Å. From it, that site's other neighbours are 1 Sn at 3.77 Å. One Zn lies 0.88 Å inwards and 0.23 Å sideways from a site of Sn, with 4 S at 2.34, 2.37, 2.46 and 2.48 Å. Those two sites are 2.57 Å apart. Of the host's atoms, these have drawn together: S–Sn from 3.37 to 2.67 Å and S–Sn from 3.37 to 2.75 Å. Of the host's atoms, these have drawn apart: S–Sn from 2.66 to 3.41 Å and S–Sn from 2.66 to 3.89 Å. The sheet bends by 0.2 Å across the cell.", "Bader_charges_e": ["S -0.92", "Zn +0.97"], "one_electron_levels_in_the_gap_eV": {"HSE06": ["2.00: empty, 53% on S, 46% on Sn"], "r²SCAN+rVV10 with spin–orbit coupling": ["1.32 (×2): empty"]}, "charge_correction_eV": 1.91, "nearest_atoms": ["S 0.50 -0.28 -1.66", "Zn -0.37 -0.11 0.66", "S 1.56 -1.34 1.57", "S -1.50 1.92 0.94", "S -2.13 -1.67 0.96", "Sn 1.62 -2.19 -0.68", "Sn 2.02 2.03 -1.52", "Sn -2.25 2.29 -1.50", "Sn -2.26 -2.25 -1.53", "S 2.00 2.54 1.02", "S 3.96 0.41 -0.95", "S -0.14 -3.88 -0.98", "Sn -4.09 0.01 1.43"], "next_states_found": [{"higher_by_eV": {"HSE06": 0.18}, "net_spin_μB": 0, "structure": "One Zn lies 0.98 Å inwards and 0.51 Å sideways from a site of Sn, with 3 S at 2.27 and 2.29 (×2) Å. Of the host's atoms, these have drawn together: S–Sn from 3.37 to 2.57 Å and S–Sn from 3.37 to 2.62 Å. Of the host's atoms, these have drawn apart: S–Sn from 2.66 to 3.44 Å and S–Sn from 2.66 to 3.48 Å. The sheet bends by 0.4 Å across the cell."}, {"higher_by_eV": {"HSE06": 0.22}, "net_spin_μB": 0, "structure": "One Zn lies 0.87 Å inwards and 0.32 Å sideways from a site of Sn, with 3 S at 2.27, 2.29 and 2.32 Å. Of the host's atoms, these have drawn together: S–Sn from 3.37 to 2.57 Å, S–Sn from 3.37 to 2.59 Å and S–Sn from 3.37 to 2.80 Å. Of the host's atoms, these have drawn apart: S–Sn from 2.66 to 3.30 Å and S–Sn from 2.66 to 3.55 Å. The sheet bends by 0.6 Å across the cell."}]}, {"charge": 1, "method": "HSE06", "net_spin_μB": 1, "structure": "One Zn lies 0.91 Å inwards and 0.53 Å sideways from a site of Sn, with 3 S at 2.28 Å. The sheet bends by 0.2 Å across the cell.", "largest_moments_μB": ["Sn 0.34", "S 0.11", "S 0.11", "S 0.09", "S 0.07", "S 0.06"], "Bader_charges_e": ["Zn +0.94"], "one_electron_levels_in_the_gap_eV": {"HSE06": ["0.69: down, empty, 54% on S, 45% on Sn"], "r²SCAN+rVV10 with spin–orbit coupling": ["0.19: empty"]}, "charge_correction_eV": 0.49, "nearest_atoms": ["Zn 0.00 0.00 0.49", "S 1.94 -1.11 0.93", "S -1.92 -1.13 0.96", "S -0.05 1.33 -1.37", "S -1.90 3.25 1.42", "Sn -2.02 -1.77 -1.58", "S 2.04 3.26 1.06", "Sn 2.06 -1.74 -1.59", "S 0.02 -3.43 -1.17", "Sn -1.96 2.96 -1.02", "Sn 3.94 0.62 1.35", "Sn -3.88 0.59 1.43"], "next_states_found": [{"higher_by_eV": {"HSE06": 0.08}, "net_spin_μB": 1, "structure": "One Zn lies 0.70 Å inwards and 0.25 Å sideways from a site of Sn, with 4 S at 2.38 and 2.40 (×3) Å. Of the host's atoms, these have drawn together: S–Sn from 3.37 to 2.80 Å. Of the host's atoms, these have drawn apart: S–Sn from 2.66 to 3.85 Å."}]}, {"charge": 0, "method": "HSE06", "net_spin_μB": 0, "structure": "One Zn lies 0.86 Å inwards and 0.56 Å sideways from a site of Sn, with 3 S at 2.26 and 2.29 (×2) Å. The sheet bends by 0.2 Å across the cell.", "Bader_charges_e": ["Zn +0.94"], "one_electron_levels_in_the_gap_eV": {"HSE06": [], "r²SCAN+rVV10 with spin–orbit coupling": []}, "nearest_atoms": ["Zn 0.00 0.00 0.46", "S 0.00 1.15 -1.49", "S 1.93 -1.11 0.95", "S -1.94 -1.11 0.95", "S 1.96 3.21 0.92", "S -1.97 3.21 0.92", "Sn 2.05 -1.72 -1.57", "Sn -2.05 -1.72 -1.57", "S 0.00 -3.40 -1.16", "Sn -3.90 0.65 1.32", "Sn 3.90 0.65 1.32", "Sn 0.00 -3.85 1.38"], "next_states_found": [{"higher_by_eV": {"HSE06": 0.21}, "net_spin_μB": 0, "structure": "One Zn lies 0.80 Å inwards and 0.21 Å sideways from a site of Sn, with 4 S at 2.37, 2.40 (×2) and 2.45 Å. Of the host's atoms, these have drawn together: S–Sn from 3.37 to 2.80 Å. Of the host's atoms, these have drawn apart: S–Sn from 2.66 to 3.93 Å. The sheet bends by 0.3 Å across the cell."}]}, {"charge": -1, "method": "HSE06", "net_spin_μB": 1, "structure": "One S lies 0.44 Å outwards and 1.33 Å sideways from a site of S, with 1 Zn at 2.34 Å and 2 Sn at 2.60 and 2.64 Å. From it, that site's other neighbours are 1 Sn at 3.67 Å. One Zn lies 0.72 Å inwards and 0.27 Å sideways from a site of Sn, with 4 S at 2.34, 2.37 (×2) and 2.44 Å. Around a taken site of S, Sn–Sn has closed from 4.16 to 3.36 Å. Those two sites are 3.38 Å apart.", "largest_moments_μB": ["Sn 0.45", "Sn 0.17", "S 0.05"], "Bader_charges_e": ["S -1.03", "Zn +0.96"], "one_electron_levels_in_the_gap_eV": {"HSE06": ["1.13: up, filled, 68% on Sn, 30% on S", "2.10: down, empty, 67% on Sn, 31% on S"], "r²SCAN+rVV10 with spin–orbit coupling": ["0.96: filled", "1.67: empty"]}, "charge_correction_eV": 0.53, "nearest_atoms": ["S -0.11 0.27 1.48", "Zn 1.01 -1.62 0.66", "Sn -0.88 0.82 -0.95", "Sn -2.66 2.88 1.03", "S 2.93 -2.93 1.03", "S 1.16 -0.97 -1.61", "S -0.84 -3.17 0.96", "Sn 1.15 2.58 1.60", "Sn -2.79 -1.49 1.49", "S 3.25 1.20 0.95", "S 1.03 3.34 -0.91", "Sn 3.05 -3.50 -1.48", "Sn -0.94 -3.64 -1.54", "S -2.87 -1.01 -1.01", "Sn 4.98 -1.32 1.40", "Sn 3.10 0.76 -1.62", "S -4.80 1.35 0.96"]}, {"charge": -2, "method": "HSE06", "net_spin_μB": 0, "structure": "One S lies 0.03 Å beyond the sheet's outer plane of atoms, with 1 Zn at 2.31 Å and 2 Sn at 2.62 and 2.65 Å. One Zn lies 0.75 Å inwards and 0.32 Å sideways from a site of Sn, with 4 S at 2.31, 2.36, 2.39 and 2.45 Å. A site of S is empty, and around it Sn–Sn is 3.05, 3.61 and 3.89 Å, against 3.96 and 4.16 Å in the perfect sheet. Those two sites are 3.37 Å apart. Of the host's atoms, these have drawn together: S–Sn from 3.37 to 2.66 Å and Sn–Sn from 4.16 to 3.05 Å. Of the host's atoms, these have drawn apart: S–Sn from 2.66 to 3.52 Å. The sheet bends by 0.2 Å across the cell.", "Bader_charges_e": ["S -1.03", "Zn +0.95"], "one_electron_levels_in_the_gap_eV": {"HSE06": ["1.23: filled, 74% on Sn, 24% on S"], "r²SCAN+rVV10 with spin–orbit coupling": ["1.11 (×2): filled"]}, "charge_correction_eV": 2.12, "nearest_atoms": ["S -0.08 0.23 1.38", "Zn 1.01 -1.63 0.54", "Sn -1.13 1.08 -0.89", "Sn -2.73 2.84 1.02", "S 1.33 -1.28 -1.77", "Sn 1.11 2.56 1.53", "S 2.96 -2.96 0.93", "S -0.90 -3.12 0.87", "Sn -2.81 -1.38 1.41", "S 3.21 1.20 0.85", "Sn 2.98 -3.36 -1.64", "S 0.97 3.42 -0.95", "Sn -1.01 -3.57 -1.63", "S -2.96 -0.95 -1.09", "Sn 3.03 0.69 -1.71", "Sn 4.96 -1.32 1.31"]}], "lowest_neutral_shapes_of_the_search": [{"method": "r²SCAN+rVV10, roughly, in the small cell", "above_the_lowest_eV": 0.0, "net_spin_μB": 0, "structure": "One Zn lies 0.87 Å inwards and 0.53 Å sideways from a site of Sn, with 3 S at 2.25 and 2.27 (×2) Å."}, {"method": "r²SCAN+rVV10, roughly, in the small cell", "above_the_lowest_eV": 0.14, "net_spin_μB": 0, "structure": "One Zn lies 0.83 Å inwards and 0.20 Å sideways from a site of Sn, with 4 S at 2.35, 2.38, 2.40 and 2.43 Å. Of the host's atoms, these have drawn together: S–Sn from 3.31 to 2.79 Å. Of the host's atoms, these have drawn apart: S–Sn from 2.67 to 3.86 Å. The sheet bends by 0.1 Å across the cell."}], "run_times": ["r²SCAN+rVV10 single point in our DFT code (48 atoms): 20 s on 4 vCPUs (AMD EPYC).", "r²SCAN+rVV10 rough relaxations of the search, up to eight in turn, in our DFT code, 18 runs (48 atoms): 34 to 2,265 s each on 4 vCPUs (AMD EPYC, Intel Xeon).", "relaxations with a learned potential, and not DFT (48 atoms): 14 s on one shared H100.", "relaxations with the learned potential PET-MAD, and not DFT (48 atoms): 88 s on 16 vCPUs (AMD EPYC).", "r²SCAN+rVV10 single point in our DFT code, 7 runs (100 atoms): 27 to 126 s each on 16 vCPUs (AMD EPYC, AMD EPYC 9755, Intel Xeon).", "r²SCAN+rVV10 relaxation in our DFT code, 11 runs (100 atoms): 81 to 381 s each on 16 vCPUs (AMD EPYC, Intel Xeon).", "HSE06 single point in our DFT code (100 atoms): 14 s on one H100.", "HSE06 relaxation in our DFT code, 19 runs (100 atoms): 13 to 34 s each on one H100.", "HSE06 search for a lower electronic state in our DFT code, 6 runs (100 atoms): 26 to 40 s each on one H100.", "r²SCAN+rVV10 search for a lower electronic state in our DFT code, 5 runs (100 atoms): 206 to 314 s each on 16 vCPUs (Intel Xeon).", "screened hybrid single point in our DFT code (100 atoms): 29 s on one H100.", "screened hybrid single point with a search for a lower electronic state in our DFT code, 5 runs (100 atoms): 35 to 89 s each on one H100.", "rev-vdW-DF2 single point in our DFT code (100 atoms): 29 s on 16 vCPUs (AMD EPYC).", "rev-vdW-DF2 relaxation with a search for a lower electronic state in our DFT code, 5 runs (100 atoms): 76 to 676 s each on 16 vCPUs (AMD EPYC, Intel Xeon).", "r²SCAN+rVV10 spin–orbit single point in our DFT code (100 atoms): 15 s on one H200.", "r²SCAN+rVV10 spin–orbit single point with a search for a lower electronic state in our DFT code, 5 runs (100 atoms): 12 to 28 s each on one H100."]}